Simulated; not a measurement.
{"formula": "LaTiAs2", "space_group": "R-3m", "property": "orbital make-up of the electronic states", "method": {"name": "r²SCAN, with Löwdin's projections of the states", "program": "our DFT code", "known_error": "In our tests on 61 crystals, our DFT code and VASP agreed within 0.05 eV on a centre and 1 point on a share nine times in ten, but another choice of orbitals often changes a share by 10 to 60% of itself, and typically moves a centre by 0.1 eV, or by 0.3 for an early metal's d and 0.7 for a metal's p."}, "notes": ["Our DFT code projects the states on free atoms' orbitals, made orthogonal by Löwdin's method, and our own script averages over energy, so counts and shares are approximate.", "A shell's centre is the mean energy of the middle 80% of its filled states, over all its element's atoms, and its marks are the means around their 10% and 90% points. Its count includes its share of the bonds, so a formally empty shell has one too.", "Energies are from the Fermi level, and states are counted down to −12 eV, or −17 for La 5d, Ti 3d, As 4s and As 4p. A shell may have gaps between its marks, so its centre is a mean and needn't be a level. Weight in a distant band can pull a mark far out, and the centre too.", "Densities of states are of both spins, and are converged to about 5%, except beside narrow peaks and in dips. Those at the Fermi level are averaged over about 0.1 eV, so beside a steep edge they take in its tail.", "The rest of the states lies in shells that aren't named, such as most elements' outer s, or in no orbital, as between the atoms. Most metals' empty p shells aren't projected on, so their neighbours' counts and shares take in part of that weight.", "The d shell of La is wide enough to take in part of the neighbours' states, so its weight in the filled states and at the Fermi level can be too high.", "The f shell of La is empty in the free atom, so its count is mixed in from other states, and its weight in the filled states and at the Fermi level depends much on the projection."], "caution": "The crystal's structure or ground state is in some doubt; see the notes after the results.", "structure": {"cell": {"a": 3.991, "c": 19.745}, "sites": [["La", "3a", 0, 0, 0], ["Ti", "3b", 0, 0, 0.5], ["As", "6c", 0, 0, 0.2353]], "relaxed_in": "r²SCAN", "starting_structure": "a calculated one from the Alexandria database"}, "values": {"filled_shells": {"La 5d": {"electrons_per_atom": 2.1, "centre_eV": null, "lower_mark_eV": null, "upper_mark_eV": -0.9}, "La 4f": {"electrons_per_atom": 0.2, "centre_eV": -1.91, "lower_mark_eV": -5.4, "upper_mark_eV": -0.3}, "Ti 3d": {"electrons_per_atom": 2.7, "centre_eV": -2.29, "lower_mark_eV": -5.4, "upper_mark_eV": -0.2}, "As 4s": {"electrons_per_atom": 1.5, "centre_eV": -10.87, "lower_mark_eV": -11.6, "upper_mark_eV": -9.8}, "As 4p": {"electrons_per_atom": 3.8, "centre_eV": -2.96, "lower_mark_eV": -4.4, "upper_mark_eV": -1.6}}, "states_at_the_fermi_level_per_eV_per_atom": 0.46, "mean_states_per_eV_per_atom_in_ranges_from_the_fermi_level": {"−1.5 to 0 eV": 0.29, "−0.3 to 0 eV": 0.46, "0 to 0.3 eV": 0.52, "0 to 1.5 eV": 0.94}, "shares_at_the_fermi_level_percent": {"Ti 3d": 64, "La 5d": 16, "As 4p": 11, "La 4f": 5, "the rest": 4}, "states_at_the_fermi_level_per_eV_per_atom_of_its_element": {"La 5d": 0.29, "La 4f": 0.093, "Ti 3d": 1.17, "As 4s": 0.004, "As 4p": 0.1}}, "ground_state": {"method": "r²SCAN", "program": "our DFT code", "energy_above_hull_meV_per_atom": 125, "magnetic_order": "antiferromagnetic", "kind_of_order_is_decided_in_this_method": false}, "notes_on_the_results": {"notes": ["Part of La 5d lies far down, among the s bands, which pull its lower mark down to −9.4 eV, and can pull its centre too, which comes out at −3.13 eV, so neither is given as a value.", "Within 1.5 eV of the Fermi level the density of states, per eV and atom and averaged over about 0.1 eV, is highest (1.58) at +1.15 eV. It stays above half of that from +0.98 to +1.33 eV. Within 1.5 eV of the Fermi level it is lowest (0.16) at −0.85 eV.", "The remaining notes are on the crystal's structure and ground state.", "The magnetic order is undecided, since the lowest states are too close to rank with confidence. DFT often gives a metal weak moments that the real one lacks, so this one's may not be real."]}, "run_times": {"this_property": ["Our DFT code, r²SCAN single point with density of states (8 atoms, 10×10×10 k-mesh, 19×19×19 k-mesh for the density of states, spin-polarised): 78 s on 16 vCPUs (AMD EPYC)."]}}